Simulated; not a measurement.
{"formula": "MgCo3O(PO4)3", "space_group": "P-1", "property": "Bader charges", "method": {"name": "r²SCAN+U (U = 2.3 eV on Co), with Bader's analysis of the density", "program": "our DFT code", "known_error": "In our tests on over 100 crystals, our DFT code's and VASP's mean charges of an element differed by 0.01 e in the median, and by about 0.3 e at most, in perchlorates, where our DFT code's match a calculation with all the electrons."}, "notes": ["Sites are numbered by element in the order of the structure's list, and are given only where an element's atoms differ by 0.05 e or more.", "A Bader charge is not an oxidation state: in a salt it's usually smaller, and in an alloy it also counts how the atoms share the space.", "Our own script averages the atoms' charges, and gives any maximum of the density on a bond between two like atoms of a non-metal or metalloid to those atoms.", "The remaining notes are on the crystal's structure and ground state.", "In our tests on oxides, the gap in r²SCAN with a U missed measured ones by 0.5 eV on average, and was about as often too wide as too narrow.", "r²SCAN+U can choose the wrong magnetic order, or give one to a crystal that really has none.", "With a U, an order of the d orbitals can distort a crystal far more than it really does."], "structure": {"cell": {"a": 6.227, "b": 7.447, "c": 9.821, "alpha": 80.15, "beta": 85.13, "gamma": 89.53}, "sites": [["Mg", "2i", 0.239, 0.3685, 0.1743], ["Co", "1a", 0, 0, 0], ["Co", "1d", 0.5, 0, 0], ["Co", "2i", 0.2113, 0.7997, 0.5731], ["Co", "2i", 0.2572, 0.3483, 0.7926], ["P", "2i", 0.2427, 0.7293, 0.2413], ["P", "2i", 0.2573, 0.6794, 0.8861], ["P", "2i", 0.2634, 0.2137, 0.4998], ["O", "2i", 0.0534, 0.7961, 0.9084], ["O", "2i", 0.0541, 0.6235, 0.2012], ["O", "2i", 0.1121, 0.2738, 0.3823], ["O", "2i", 0.1671, 0.0347, 0.5901], ["O", "2i", 0.2178, 0.7636, 0.3877], ["O", "2i", 0.2391, 0.6307, 0.7402], ["O", "2i", 0.2431, 0.4877, 0.9729], ["O", "2i", 0.2613, 0.1186, 0.9076], ["O", "2i", 0.2658, 0.9128, 0.1384], ["O", "2i", 0.2709, 0.3521, 0.5972], ["O", "2i", 0.4302, 0.5998, 0.2148], ["O", "2i", 0.4713, 0.7747, 0.8933], ["O", "2i", 0.4796, 0.1816, 0.4273]], "relaxed_in": "r²SCAN+U (U = 2.3 eV on Co)", "starting_structure": "a calculated one from the Materials Project"}, "values": {"mean_charges_e": {"Mg": 1.8, "Co": 1.77, "P": 3.88, "O": -1.44}, "charges_of_unlike_sites_e": {"Co1": 1.64, "Co2": 1.66, "Co3": 1.85, "Co4": 1.81, "O1": -1.45, "O2": -1.51, "O3": -1.53, "O4": -1.37, "O5": -1.49, "O6": -1.44, "O7": -1.53, "O8": -0.99, "O9": -1.45, "O10": -1.44, "O11": -1.52, "O12": -1.55, "O13": -1.48}, "mean_basin_volumes_Å3": {"Mg": 5.5, "Co": 8.1, "P": 2.8, "O": 14.2}}, "ground_state": {"method": "r²SCAN+U", "program": "our DFT code", "energy_above_hull_meV_per_atom": 78, "magnetic_order": "antiferromagnetic", "kind_of_order_is_decided_in_this_method": false}, "notes_on_the_results": {"notes": ["The remaining notes are on the crystal's structure and ground state.", "The crystal's relaxation began in space group P2_1/m with 40 atoms in the primitive cell, and didn't keep that symmetry."]}, "run_times": {"this_property": ["Our DFT code, r²SCAN+U single point with Bader charges (80 atoms, 45 k-points, spin-polarised): 15 min on 16 vCPUs (Intel Xeon)."]}}